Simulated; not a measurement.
{"formula": "K2TeI2Cl4", "space_group": "I4/m", "property": "electric field gradients and quadrupole couplings", "method": {"name": "r²SCAN+rVV10", "program": "dft", "known_error": "In our tests on 74 crystals, 83 quadrupole couplings of various elements lay typically 10% from the measured ones, and within 25% four times in five, though small ones can be far off."}, "notes": ["The gradients are for atoms at rest. Vzz is the tensor's principal value of largest size. A coupling is the size of eQVzz/h, for the isotope's tabulated quadrupole moment Q (Stone, IAEA, INDC(NDS)-0833, 2021).", "Spin–orbit coupling is left out, which can move the gradients at and beside Te and I. In our tests it moved some heavy elements' by next to nothing, and Bi's in Bi₂Se₃ by over half.", "The remaining notes are on the crystal's structure and ground state.", "The gap of a halide in r²SCAN+rVV10 is typically 25 to 35% too narrow, by our tests.", "With spin–orbit coupling a gap in r²SCAN+rVV10 is usually too narrow, so it needn't be nearer the real one than the gap without."], "values": {"sites": {"K": {"Vzz_1e21_V_per_m2": -0.91, "asymmetry": 0.0, "isotope": "39K", "quadrupole_coupling_size_MHz": 1.33, "highest_NQR_line_MHz": 0.664}, "Te": {"Vzz_1e21_V_per_m2": -22.2, "asymmetry": 0.0}, "I": {"Vzz_1e21_V_per_m2": 54.8, "asymmetry": 0.0, "isotope": "127I", "quadrupole_coupling_size_MHz": 911, "highest_NQR_line_MHz": 273}, "Cl": {"Vzz_1e21_V_per_m2": 16.6, "asymmetry": 0.08, "Vzz_axis": "at right angles to c (towards a neighbouring Te)", "isotope": "35Cl", "quadrupole_coupling_size_MHz": 32.8, "highest_NQR_line_MHz": 16.4}}}, "structure": {"cell": {"a": 7.403, "c": 10.808}, "sites": [["K", "4d", 0, 0.5, 0.25], ["Te", "2a", 0, 0, 0], ["I", "4e", 0, 0, 0.2718], ["Cl", "8h", 0.157, 0.3069, 0]], "relaxed_in": "r²SCAN+rVV10", "starting_structure": "a calculated one, made by putting other elements into a structure from the Materials Project or the Crystallography Open Database and relaxing it with the learned potential PET-OMat"}, "ground_state": {"method": "r²SCAN+rVV10", "program": "dft", "energy_above_hull_meV_per_atom": 20, "magnetic_order": "none"}, "notes_on_the_results": {"notes": ["Among the atoms of Cl, Vzz lies along 2 different directions.", "By Löwdin's projections, Cl's p orbital along the axis of Vzz holds 1.62 electrons, and the two across it 1.95 each on average. These counts move charge from anions to cations, so they compare only between sites with like neighbours, and to about 0.03 electron. In our tests such counts followed large changes of a gradient, but not always those of about 10%."]}, "run_times": {"this_property": ["r²SCAN+rVV10 single point with electric field gradients (9 atoms, 5×5×5 k-mesh): 14 s on 4 vCPUs (AMD EPYC).", "r²SCAN+rVV10 single point (9 atoms, 5×5×5 k-mesh): 19 s on 4 vCPUs (AMD EPYC).", "Together these used 2.2 vCPU-minutes."]}}